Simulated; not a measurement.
{"formula": "K2SiH2F4", "space_group": "C2/m", "property": "orbital make-up of the electronic states", "method": {"name": "r²SCAN, with Löwdin's projections of the states", "program": "our DFT code", "known_error": "In our tests on 61 crystals, our DFT code and VASP agreed within 0.05 eV on a centre and 1 point on a share nine times in ten, but another choice of orbitals often changes a share by 10 to 60% of itself, and typically moves a centre by 0.1 eV, or by 0.3 for an early metal's d and 0.7 for a metal's p."}, "notes": ["Our DFT code projects the states on free atoms' orbitals, made orthogonal by Löwdin's method, and our own script averages over energy, so counts and shares are approximate.", "A shell's centre is the mean energy of the middle 80% of its filled states, over all its element's atoms, and its marks are the means around their 10% and 90% points. Its count includes its share of the bonds, so a formally empty shell has one too.", "What a shell has below the lowest energy that is counted, as in the 2s bands of N, O and F, is left out, so its count can be short.", "Energies are from the valence-band top, and states are counted down to −12 eV, or −17 for K 3p. A shell may have gaps between its marks, so its centre is a mean and needn't be a level. Weight in a distant band can pull a mark far out, and the centre too.", "The shares of the highest filled and the lowest empty state are means over any states that are degenerate with them. Those within 0.3 eV can differ, since a flatter band nearby can outweigh that state.", "The remaining notes are on the crystal's structure and ground state.", "The gap in r²SCAN is typically 20 to 30% too narrow, by our tests."], "caution": "Some of these results are doubtful; see the notes after them.", "structure": {"cell": {"a": 9.462, "b": 5.528, "c": 4.517, "beta": 92.8}, "sites": [["K", "4i", 0.3432, 0, 0.2884], ["Si", "2a", 0, 0, 0], ["H", "4i", 0.1202, 0, 0.7906], ["F", "8j", 0.0878, 0.2263, 0.2097]], "relaxed_in": "r²SCAN", "starting_structure": "a calculated one from the Alexandria database"}, "values": {"filled_shells": {"K 3p": {"electrons_per_atom": 6.0, "centre_eV": -11.24, "lower_mark_eV": -11.4, "upper_mark_eV": -11.1}, "Si 3p": {"electrons_per_atom": 1.3, "centre_eV": -3.78, "lower_mark_eV": -5.2, "upper_mark_eV": -0.2}, "H 1s": {"electrons_per_atom": 1.2, "centre_eV": -1.16, "lower_mark_eV": -5.9, "upper_mark_eV": -0.1}, "F 2p": {"electrons_per_atom": 5.7, "centre_eV": -3.48, "lower_mark_eV": -5.6, "upper_mark_eV": -1.8}}, "shares_within_0.3_eV_of_the_valence_band_top_percent": {"F 2p": 40, "H 1s": 39, "Si 3p": 18, "the rest": 2}, "shares_within_0.3_eV_of_the_conduction_band_bottom_percent": {"H 1s": 9, "F 2p": 5, "Si 3p": 2, "the rest": 84}, "shares_of_the_highest_filled_state_percent": {"F 2p": 41, "H 1s": 39, "Si 3p": 19, "the rest": 1}, "shares_of_the_lowest_empty_state_percent": {"H 1s": 10, "F 2p": 5, "the rest": 86}}, "ground_state": {"method": "r²SCAN", "program": "our DFT code", "energy_above_hull_meV_per_atom": 0, "magnetic_order": "none"}, "notes_on_the_results": {"notes": ["The highest energy at which K 3p holds most of the states is −11.07 eV, and the next band begins 3.50 eV above that.", "The rest of the states lies in shells that aren't named, such as most elements' outer s, or in no orbital, as between the atoms. At the conduction-band bottom it is so large that the named shells are a poor description. Most metals' empty p shells aren't projected on, so their neighbours' counts and shares take in part of that weight."]}, "run_times": {"this_property": ["Our DFT code, r²SCAN single point with density of states (9 atoms, 6×6×6 k-mesh, 12×12×12 k-mesh for the density of states): 28 s on 16 vCPUs (Intel Xeon)."]}}